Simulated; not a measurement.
{"series": "Ions by the loss of Cl from SiHₙClBr, in the gas", "what_changes": "the number of H ligands, n", "about": "These values are gathered from the members' own records, and the series may have further members that aren't given here. A pair of members is compared in the methods that have both. The methods disagree on it if two put it in opposite orders, each by more than any stated margin, and it's otherwise too close to tell if one is within that margin. Signs are counted likewise. A percentage is null where the mean size is within the margin. Agreement between methods doesn't show that they're right.", "quantities": [{"quantity": "the threshold at 0 K of dissociative attachment, with the electron on what is lost, in eV", "methods_and_checks": ["A threshold is the least energy that an electron has to bring for the parts at rest, with no barrier or resonance calculated, and a negative one means that the step gives out energy. Single points in PySCF, in a triple-zeta basis with diffuse functions (quadruple zeta for CCSD(T)), on ωB97X-D3(BJ) structures, with a shared spin–orbit shift and, unless the value is vertical, zero-point energy. A member may never have been made. Each ion has the lowest form that any start reached. Other isomers weren't searched for, and may lie lower. Thresholds of attachment aren't checked against measurements."], "members": [{"member": "e⁻ + SiClBr → SiBr + Cl⁻", "ωB97M-V": 0.9, "PBE0-D3(BJ)": 0.83, "r²SCAN-D4": 0.81, "B2GP-PLYP-D3(BJ)": 0.82, "CCSD(T)": 0.82}, {"member": "e⁻ + SiHClBr → SiHBr + Cl⁻", "ωB97M-V": -0.35, "PBE0-D3(BJ)": -0.02, "r²SCAN-D4": 0.08, "B2GP-PLYP-D3(BJ)": -0.16, "CCSD(T)": -0.26}, {"member": "e⁻ + SiH2ClBr → SiH2Br + Cl⁻", "ωB97M-V": 1.14, "PBE0-D3(BJ)": 1.04, "r²SCAN-D4": 0.98, "B2GP-PLYP-D3(BJ)": 1.09, "CCSD(T)": 1.13}], "agreement": {"margin": 0.05, "all methods": {"on_each_member's_sign": {"agree": 2, "disagree": 1}, "on_each_pair's_order": {"agree": 3, "disagree": 0}}, "PBE0-D3(BJ) against ωB97M-V": {"on_each_member's_sign": {"agree": 2, "disagree": 0, "too_close_to_tell": 1}, "on_each_pair's_order": {"agree": 3, "disagree": 0}, "mean_difference": 0.0533, "mean_absolute_difference_as_percent_of_the_mean_size": 20.9, "mean_absolute_difference_in_changes_between_members_as_percent_of_their_mean_size": 28.9}, "r²SCAN-D4 against ωB97M-V": {"on_each_member's_sign": {"agree": 2, "disagree": 1}, "on_each_pair's_order": {"agree": 3, "disagree": 0}, "mean_difference": 0.06, "mean_absolute_difference_as_percent_of_the_mean_size": 28.5, "mean_absolute_difference_in_changes_between_members_as_percent_of_their_mean_size": 39.6}, "B2GP-PLYP-D3(BJ) against ωB97M-V": {"on_each_member's_sign": {"agree": 3, "disagree": 0}, "on_each_pair's_order": {"agree": 3, "disagree": 0}, "mean_difference": 0.02, "mean_absolute_difference_as_percent_of_the_mean_size": 13.4, "mean_absolute_difference_in_changes_between_members_as_percent_of_their_mean_size": 18.1}, "CCSD(T) against ωB97M-V": {"on_each_member's_sign": {"agree": 3, "disagree": 0}, "on_each_pair's_order": {"agree": 3, "disagree": 0}, "mean_difference": 0.0, "mean_absolute_difference_as_percent_of_the_mean_size": 7.5, "mean_absolute_difference_in_changes_between_members_as_percent_of_their_mean_size": 11.4}}}, {"quantity": "the threshold at 0 K of dissociative ionisation, in eV", "methods_and_checks": ["A threshold is the least energy that an electron has to bring for the parts at rest, with no barrier or resonance calculated, and a negative one means that the step gives out energy. Single points in PySCF, in a triple-zeta basis with diffuse functions (quadruple zeta for CCSD(T)), on ωB97X-D3(BJ) structures, with a shared spin–orbit shift and, unless the value is vertical, zero-point energy. A member may never have been made. Each ion has the lowest form that any start reached. Other isomers weren't searched for, and may lie lower. The check that follows covers only the members that are marked as within it. On 16 measured thresholds of dissociative ionisation (of halomethanes, three hydrides and three carbonyls), ωB97M-V is off by a mean of 0.25 eV (2.1%), which passes the limit of 3% that was set beforehand, as do its trends."], "members": [{"member": "e⁻ + SiClBr → SiBr⁺ + Cl + 2 e⁻", "ωB97M-V": 11.59, "PBE0-D3(BJ)": 11.74, "r²SCAN-D4": 11.8, "B2GP-PLYP-D3(BJ)": 11.56, "CCSD(T)": 11.61}, {"member": "e⁻ + SiHClBr → SiHBr⁺ + Cl + 2 e⁻", "ωB97M-V": 12.24, "PBE0-D3(BJ)": 12.37, "r²SCAN-D4": 12.41, "B2GP-PLYP-D3(BJ)": 12.22, "CCSD(T)": 12.3}, {"member": "e⁻ + SiH2ClBr → SiH2Br⁺ + Cl + 2 e⁻", "ωB97M-V": 12.41, "PBE0-D3(BJ)": 12.44, "r²SCAN-D4": 12.5, "B2GP-PLYP-D3(BJ)": 12.32, "CCSD(T)": 12.42}], "agreement": {"margin": 0.05, "all methods": {"on_each_member's_sign": {"agree": 3, "disagree": 0}, "on_each_pair's_order": {"agree": 3, "disagree": 0}}, "PBE0-D3(BJ) against ωB97M-V": {"on_each_member's_sign": {"agree": 3, "disagree": 0}, "on_each_pair's_order": {"agree": 3, "disagree": 0}, "mean_difference": 0.103, "mean_absolute_difference_as_percent_of_the_mean_size": 0.9, "mean_absolute_difference_in_changes_between_members_as_percent_of_their_mean_size": 14.6}, "r²SCAN-D4 against ωB97M-V": {"on_each_member's_sign": {"agree": 3, "disagree": 0}, "on_each_pair's_order": {"agree": 3, "disagree": 0}, "mean_difference": 0.157, "mean_absolute_difference_as_percent_of_the_mean_size": 1.3, "mean_absolute_difference_in_changes_between_members_as_percent_of_their_mean_size": 14.6}, "B2GP-PLYP-D3(BJ) against ωB97M-V": {"on_each_member's_sign": {"agree": 3, "disagree": 0}, "on_each_pair's_order": {"agree": 3, "disagree": 0}, "mean_difference": -0.0467, "mean_absolute_difference_as_percent_of_the_mean_size": 0.4, "mean_absolute_difference_in_changes_between_members_as_percent_of_their_mean_size": 8.5}, "CCSD(T) against ωB97M-V": {"on_each_member's_sign": {"agree": 3, "disagree": 0}, "on_each_pair's_order": {"agree": 3, "disagree": 0}, "mean_difference": 0.03, "mean_absolute_difference_as_percent_of_the_mean_size": 0.2, "mean_absolute_difference_in_changes_between_members_as_percent_of_their_mean_size": 6.1}}}, {"quantity": "the threshold at 0 K of dissociative attachment, with the electron on what remains, in eV", "methods_and_checks": ["A threshold is the least energy that an electron has to bring for the parts at rest, with no barrier or resonance calculated, and a negative one means that the step gives out energy. Single points in PySCF, in a triple-zeta basis with diffuse functions (quadruple zeta for CCSD(T)), on ωB97X-D3(BJ) structures, with a shared spin–orbit shift and, unless the value is vertical, zero-point energy. A member may never have been made. Each ion has the lowest form that any start reached. Other isomers weren't searched for, and may lie lower. Thresholds of attachment aren't checked against measurements."], "members": [{"member": "e⁻ + SiClBr → SiBr⁻ + Cl", "ωB97M-V": 3.25, "PBE0-D3(BJ)": 2.94, "r²SCAN-D4": 2.9, "B2GP-PLYP-D3(BJ)": 3.04, "CCSD(T)": 2.99}, {"member": "e⁻ + SiHClBr → SiHBr⁻ + Cl", "ωB97M-V": 2.04, "PBE0-D3(BJ)": 2.08, "r²SCAN-D4": 2.15, "B2GP-PLYP-D3(BJ)": 2.08, "CCSD(T)": 1.97}, {"member": "e⁻ + SiH2ClBr → SiH2Br⁻ + Cl", "ωB97M-V": 2.65, "PBE0-D3(BJ)": 2.66, "r²SCAN-D4": 2.72, "B2GP-PLYP-D3(BJ)": 2.71, "CCSD(T)": 2.64}], "agreement": {"margin": 0.05, "all methods": {"on_each_member's_sign": {"agree": 3, "disagree": 0}, "on_each_pair's_order": {"agree": 3, "disagree": 0}}, "PBE0-D3(BJ) against ωB97M-V": {"on_each_member's_sign": {"agree": 3, "disagree": 0}, "on_each_pair's_order": {"agree": 3, "disagree": 0}, "mean_difference": -0.0867, "mean_absolute_difference_as_percent_of_the_mean_size": 4.5, "mean_absolute_difference_in_changes_between_members_as_percent_of_their_mean_size": 28.9}, "r²SCAN-D4 against ωB97M-V": {"on_each_member's_sign": {"agree": 3, "disagree": 0}, "on_each_pair's_order": {"agree": 3, "disagree": 0}, "mean_difference": -0.0567, "mean_absolute_difference_as_percent_of_the_mean_size": 6.7, "mean_absolute_difference_in_changes_between_members_as_percent_of_their_mean_size": 38.0}, "B2GP-PLYP-D3(BJ) against ωB97M-V": {"on_each_member's_sign": {"agree": 3, "disagree": 0}, "on_each_pair's_order": {"agree": 3, "disagree": 0}, "mean_difference": -0.0367, "mean_absolute_difference_as_percent_of_the_mean_size": 3.9, "mean_absolute_difference_in_changes_between_members_as_percent_of_their_mean_size": 22.3}, "CCSD(T) against ωB97M-V": {"on_each_member's_sign": {"agree": 3, "disagree": 0}, "on_each_pair's_order": {"agree": 3, "disagree": 0}, "mean_difference": -0.113, "mean_absolute_difference_as_percent_of_the_mean_size": 4.3, "mean_absolute_difference_in_changes_between_members_as_percent_of_their_mean_size": 20.7}}}]}